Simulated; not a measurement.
{"formula": "HoPt3", "space_group": "Pm-3m", "property": "relaxed structure and ground state", "method": {"name": "r²SCAN", "program": "our DFT code", "spin_orbit_shift_from": {"band gap": "r²SCAN+SOC in VASP"}, "in_general": "The crystal is relaxed with density functional theory in our DFT code, a plane-wave PAW code, using r²SCAN, a meta-GGA functional, with spin. DFT starts from a learned potential's guess (PET-MAD or PET-OMat) where that lies near the starting structure, and from the starting structure too where the guess goes far. A few collinear magnetic orders are tried wherever a moment survives, and the relaxation keeps the starting symmetry unless such an order lowers it. All this is at 0 K, for perfectly ordered crystals, without zero-point energy, spin–orbit coupling, a Hubbard U or long-range dispersion forces.", "caveats": ["Holding 4f in the core leaves false steps in formation energy. Beyond La's own error against measurement, our sesquioxides in plain r²SCAN are bound too weakly by 0.4 eV for each Pr, 0.25 for Nd and 0.1 for Sm, and too strongly by up to 0.1 for Tb to Er and 0.2 for Tm.", "The steps are smaller in alloys. The energy above competing phases mostly cancels these steps. A frozen 4f shell overstates the lanthanides' contraction. In our r²SCAN tests against measured cells, insulators' volumes were typically 2% too large with Pr or Nd and 1 to 2% too small with Dy to Tm, against 0.5% too large with Y, La or Lu.", "Our PAW files hold the 4f electrons of Ho in the core, as those of a trivalent ion, so its 4f moments and levels are left out unless a method treats that shell by name."]}, "notes": ["Ho is calculated as trivalent, with its 4f electrons held in the core, so their moment and levels are left out. Its PAW file is pslibrary's, regenerated by Quantum ESPRESSO 7.5's atomic code with an added f projector that was set by agreement with VASP.", "Holding 4f in the core leaves false steps in formation energy. Beyond La's own error against measurement, our sesquioxides in plain r²SCAN are bound too weakly by 0.4 eV for each Pr, 0.25 for Nd and 0.1 for Sm, and too strongly by up to 0.1 for Tb to Er and 0.2 for Tm. Gd's and Lu's, with 4f in the valence, are 0.15 and 0.2 too weak on that scale. The steps are smaller in alloys. The energy above competing phases mostly cancels these steps. A frozen 4f shell overstates the lanthanides' contraction. In our r²SCAN tests against measured cells, insulators' volumes were typically 2% too large with Pr or Nd and 1 to 2% too small with Dy to Tm, against 0.5% too large with Y, La or Lu."], "structure": {"cell": {"a": 4.076}, "sites": [["Ho", "1a", 0, 0, 0], ["Pt", "3c", 0, 0.5, 0.5]], "relaxed_in": "r²SCAN", "starting_structure": "a measured one from the Crystallography Open Database", "before_relaxation": {"space_group": "Pm-3m", "cell": {"a": 4.058}, "sites": [["Ho", "1a", 0, 0, 0], ["Pt", "3c", 0, 0.5, 0.5]]}}, "values": {"volume_Å3_per_atom": 16.93, "density_g_per_cm3": 18.39, "band_gap_eV": 0.0, "band_gap_with_spin_orbit_eV": 0.0, "magnetic_order_without_4f_moments": "none"}, "measured": ["Measured at an unlisted temperature: a = 4.058 Å (Moriarty et al., Acta Crystallographica 19, 285, 1965; COD 2310228). The relaxed volume is 1.3% larger."], "notes_on_the_results": {"notes": ["Relaxed HoPt₃: space group Pm-3m, 4 atoms in the primitive cell, 16.93 Å³ per atom, 18.39 g/cm³", "Neighbours: Ho has 12 Pt at 2.88 Å [cuboctahedron]. Pt has 4 Ho at 2.88 Å and 8 Pt at 2.88 Å [cuboctahedron].", "Formation energy: −1.137 eV per atom, from hcp Ho (space group P6_3/mmc; taken without spin, though weak 5d moments would lower it by about 20 meV per atom) and fcc Pt (space group Fm-3m).", "Magnetism: no moments. No lower state came from starting with parallel spins. Ho's 4f moment is left out, since its 4f electrons are held in the core.", "Band gap (r²SCAN): none, so it is a metal. The density of states at the Fermi level, averaged over about 0.1 eV, is 0.72 per eV per atom.", "In VASP's r²SCAN it is a metal with spin–orbit coupling and without it. The coupling raises the density of states at the Fermi level by 0.02 per eV per atom, which would take the value in our DFT code's r²SCAN to 0.74.", "In VASP's r²SCAN the coupling raises the formation energy by 0.037 eV per atom, which would take the value in our DFT code's r²SCAN to −1.100."]}, "run_times": {"this_calculation": ["Our DFT code, r²SCAN single point, 4 runs (4 atoms): from 6 s (500 k-points, light settings) to 7 s (500 k-points, spin-polarised, light settings) on 4 vCPUs (Intel Xeon), summing to 26 s.", "Our DFT code, r²SCAN relaxation, 2 runs (4 atoms): 11 s (9×9×9 k-mesh, 5 steps) and 17 s (3,456 k-points, 2 steps) on 4 vCPUs (Intel Xeon).", "Our DFT code, r²SCAN single point with band energies (4 atoms, 686 k-points, bands at 140 k-points): 8 s on 4 vCPUs (Intel Xeon)."]}}